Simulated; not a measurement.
{"formula": "CoSb2O4", "space_group": "P4_2/m", "property": "refractive index and optical absorption", "method": {"name": "r²SCAN+U by independent particles, moved to HSE06's gap, without excitons, local fields, phonons or spin–orbit coupling", "program": "dft", "known_error": "We have no test on magnets, and in our tests on 54 other crystals with direct gaps over 1.2 eV, it missed the refractive index measured below the gap by 3% on average."}, "notes": ["In a magnet one shift for all transitions is crude, and those within an ion's own shell, which colour many such crystals, are missing. If p, d or f levels of Sb form a band edge, spin–orbit coupling mixes them, which can brighten a weak or forbidden transition, though not one that parity forbids, and can shrink the spread between polarisations.", "The onsets share the error of HSE06's gap. In our tests on 44 magnetic insulators of 3d metals, HSE06 missed the measured gap, mostly an edge of absorption, by 0.7 eV on average, and was usually too wide.", "The remaining notes are on the crystal's structure and ground state.", "In our tests on oxides, the gap in r²SCAN with a U missed measured ones by 0.5 eV on average, and was about as often too wide as too narrow.", "r²SCAN+U can choose the wrong magnetic order, or give one to a crystal that really has none.", "With a U, an order of the d orbitals can distort a crystal far more than it really does."], "values": {"refractive_index_at_long_wavelengths": 2.13, "electronic_permittivity": 4.53, "refractive_index_at_589_nm": 2.22, "refractive_index_at_589_nm_by_polarisation": {"across c": 2.2, "along c": 2.25}, "birefringence_at_long_wavelengths": 0.045, "birefringence_at_589_nm": 0.055, "abbe_number": 17, "onset_of_direct_absorption_at_1_per_μm_eV": 3.31, "onset_above_band_gap_eV": 0.31, "onset_of_direct_absorption_at_10_per_μm_eV": 4.06, "direct_absorption_at_589_nm_per_μm": 0, "efficiency_of_an_ideal_solar_cell_0.5_μm_thick_by_direct_absorption_percent": 1.9}, "structure": {"cell": {"a": 8.542, "c": 5.962}, "sites": [["Co", "4i", 0, 0.5, 0.246], ["Sb", "4j", 0.165, 0.1722, 0], ["Sb", "4j", 0.3348, 0.6784, 0], ["O", "4j", 0.1384, 0.3985, 0], ["O", "4j", 0.3616, 0.904, 0], ["O", "8k", 0.1771, 0.6799, 0.2483]], "relaxed_in": "r²SCAN+U (U = 2.3 eV on Co)", "starting_structure": "a calculated one from the Materials Project"}, "ground_state": {"method": "r²SCAN+U", "program": "dft", "energy_above_hull_meV_per_atom": 0, "magnetic_order": "antiferromagnetic"}, "notes_on_the_results": {"notes": ["Every transition is moved up by 0.64 eV, which makes the least direct gap 3.08 eV, as in HSE06. The band gap in HSE06 is 3.01 eV, and without phonons nothing is absorbed between the two.", "The transition across r²SCAN+U's least direct gap, at Γ, is forbidden or nearly so: its Kane energy 2|p|²/m is under 0.01 eV. The first transition at that point whose mean Kane energy is 1 eV or more lies 1.37 eV higher.", "Some polarisation reaches 1 per μm at 3.30 eV, and at 3.46 eV all of them do, a spread of 0.16 eV. By axis, it is first reached at 3.46 eV across c and 3.30 eV along c.", "Up to 10 eV, the mean ε₂, smoothed, has peaks of 5.2 at 5.3 eV and 4.8 at 7.4 eV.", "Sunlight (AM1.5G) offers 1.8 mA/cm² above the band gap of 3.01 eV, of which a film 500 nm thick on a mirror, with no reflection at its front, absorbs 0.8 by direct transitions. With only the radiative loss of a perfect absorber with that gap, a film's efficiency would be 1.9%.", "The remaining notes are on the crystal's structure and ground state.", "The crystal's structure is within 0.1 Å of space group P4_2/mbc.", "The crystal's relaxation began in space group P4_2/mbc with 28 atoms in the primitive cell, and didn't keep that symmetry."]}, "run_times": {"this_property": ["HSE06 single point with band energies (28 atoms, 16 k-points, bands at 2 k-points, spin-polarised): 1.8 min on 16 vCPUs (AMD EPYC).", "r²SCAN+U single point with independent-particle optics, 2 runs (28 atoms, 90 k-points, spin-polarised): 88 s (1 k-point for the optics, 61 empty bands) and 34 min (110 empty bands) on 16 vCPUs (AMD EPYC).", "Together these used 9.9 vCPU-hours."]}}